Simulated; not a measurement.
{"step": "HCOO* → CO2* + H*", "face": "Ni(111)", "about": "Part of a network of reactions for the thermal atomic layer deposition of Ni on itself. The slab was cut from the crystal at rev-vdW-DF2's lattice (a = 3.497 Å), and is 6.1 Å thick, with its lowest 50% of atoms held. It's a magnet in rev-vdW-DF2, with up to 0.7 μB on an atom, and the learned potentials that proposed its structures take no spin. In rev-vdW-DF2's tests of this slab with Cl, CO and an adatom, a finer k-mesh than the energies' moved an energy of adsorption by up to 0.01 eV (0.8%), a wider cell (where the site was the same) by 0.007 eV (0.4%), and more held layers by 0.01 eV (0.6%), where the percentages are of those energies' mean size. r²SCAN+rVV10 makes the clean slab a stronger magnet than rev-vdW-DF2 does (0.81 μB an atom against 0.65), and can stand apart on it: counted from CH₄ and H₂, it puts a C atom 0.48 eV higher, against at most 0.13 on the pure metals without spin.", "method": "Plane-wave PAW DFT in our DFT code. rev-vdW-DF2 made the structures and vibrations, from starts that learned potentials proposed, and r²SCAN+rVV10, optB88-vdW and RPBE are single points on those structures. optB88-vdW is close kin to rev-vdW-DF2, so their agreement shows little, and RPBE has no dispersion, so it binds large fragments too weakly. A star marks what is adsorbed. Each fragment is alone in its cell on a clean face, where a film that grows is crowded and rough. Energies are electronic, with no zero-point energy unless they say so. The slab is Ni64, with its lowest 32 atoms held, in a cell of 0.85 nm² by 22.5 Å, with a dipole correction. Its k-mesh is 2×2 shifted for structures and 3×3 shifted for energies, which are extrapolated from a Gaussian smearing of 0.2 eV. Each energy had a search for lower electronic states. rev-vdW-DF2's also tested for a magnet, and the other methods have spin only where it found one. Wavenumbers are with the slab held still, so by the reduced mass the stretch of a bond to one of its atoms is too low, by up to about half where that atom is much the lighter. Reactants and products are each at their lowest found, and apart, from runs that aren't among those timed here. Atoms count as bonded within 1.22 times the sum of their covalent radii plus 0.1 Å, and hollows of different stacking aren't told apart.", "search": "The learned potential PET-MAD began 18 scans and 40 guesses with the bonds half made, and refined the lowest, which it also tried at 24 other places. Another learned potential climbed from 32 copies of the lowest tops. DFT tried 3 of the lowest paths, and a lower one may exist. Moves between sites and conformers are taken to be faster than the step. One calculator jumped between all these structures, which is the likely cause of any warning on its trajectory's energy.", "known_errors": ["Against 15 barriers of small molecules on Ru, Rh, Ir and NiAl, derived from measurements (three are those of functionals that match molecular beams, one of them RPBE), the mean absolute error was 0.41 eV (46% of the mean size) in rev-vdW-DF2, 0.50 (55%) in r²SCAN+rVV10, 0.35 (39%) in optB88-vdW and 0.16 (18%) in RPBE. On average rev-vdW-DF2 put the 7 from the gas 0.56 eV (77%) too low, the 5 splittings on the surface 0.29 eV (31%) too low and the 3 recombinations 0.28 eV (22%) too high. In rev-vdW-DF2, 29 differences between them of over 0.2 eV (0.87 on average) were 58% off, and 86% had the right sign. So rev-vdW-DF2 missed our pass mark (0.2 eV and 25%, with differences under 50% off and 85% right in sign). RPBE met it. Trends between faces are barely tested. No measured case had a halogen, a precursor or a large ligand, or was on Mo or a silicide.", "A random 162 steps were searched again on PET-MAD alone, about three times as hard and from another seed. In rev-vdW-DF2 its top was over 0.1 eV lower (about 14% of a typical barrier) in 24, and that much higher in 11. Only 10 of the lower ones were converged saddles that lead to the products, and those were at most 0.5 eV lower.", "As a test of the program alone, VASP made r²SCAN+rVV10 single points on the same structures for 1099 steps of smaller fragments without spin. Its barriers differed from our DFT code's by a mean 0.004 eV (0.6% of their mean size), and by at most 0.03."], "outcome": "The top is a saddle that was converged on DFT's forces, with a negative curvature along its mode. DFT relaxations from its two sides gave the structures before and after it. Those could stop at 0.05 eV/Å, so either may be a shelf and no true minimum.", "top_above_the_reactants_eV": {"rev-vdW-DF2": 0.99, "r²SCAN+rVV10": 0.95, "optB88-vdW": 1.11, "RPBE": 1.16, "range": "0.21 eV, 20% of their mean size (0.16 eV without RPBE)"}, "reaction_energy_eV": {"rev-vdW-DF2": 0.16, "r²SCAN+rVV10": 0.48, "optB88-vdW": 0.22, "RPBE": -0.23, "range": "0.71 eV, 261% of their mean size (0.32 eV without RPBE)", "signs": "differ, but only by RPBE's"}, "rates": {"about": "By transition-state theory, at kT/h over the highest in free energy of the top and the two sides, with no tunnelling, diffusion or count of equivalent paths. Where two fragments meet, a constant is per site, and is to be multiplied by both coverages. The adsorbate's atoms vibrate harmonically on a rigid slab, with imaginary modes and those under 50 cm⁻¹ raised to that, which understates the entropy of what is loosely bound.", "°C": [200, 300, 400], "forward": {"rev-vdW-DF2_zero_point_change_to_the_top_eV": -0.18, "rev-vdW-DF2_prefactor_over_the_top_at_300_°C_per_s": "7.9e+12", "log10_rate_constant_per_s": {"rev-vdW-DF2": [4.2, 5.8, 6.9], "r²SCAN+rVV10": [4.7, 6.2, 7.2], "optB88-vdW": [2.9, 4.7, 6.0], "RPBE": [2.4, 4.3, 5.7], "range": [2.3, 1.9, 1.5], "range_without_RPBE": [1.8, 1.5, 1.2]}}, "backward": {"rev-vdW-DF2_zero_point_change_to_the_top_eV": -0.05, "rev-vdW-DF2_prefactor_over_the_top_at_300_°C_per_s": "6.6e+10", "log10_rate_constant_per_s": {"rev-vdW-DF2": [2.5, 4.0, 5.0], "r²SCAN+rVV10": [6.4, 7.2, 7.8], "optB88-vdW": [1.8, 3.4, 4.5], "RPBE": [-3.4, -0.9, 0.8], "range": [9.8, 8.1, 7.0], "range_without_RPBE": [4.6, 3.8, 3.3]}}}, "in_rev-vdW-DF2": {"apart": {"HCOO*": "O to 1 Ni (×2)", "H*": "H to 3 Ni", "CO2*": "no bond to the slab"}, "along_the_path": {"before": {"eV_against_the_top_on_the_structures_mesh": -0.98, "parting_C2–H3_Å": 1.1, "bonded": "O to 1 Ni (×2)"}, "top": {"eV_against_the_top_on_the_structures_mesh": 0.0, "parting_C2–H3_Å": 1.56, "bonded": "O to 1 Ni (×2); C to 3 Ni; H to 1 Ni"}, "after": {"eV_against_the_top_on_the_structures_mesh": -0.6, "parting_C2–H3_Å": 2.78, "bonded": "O to 1 Ni (×2); C to 3 Ni; H to 3 Ni"}}, "at_the_top": {"bonds_to_the_slab_Å": {"O1–Ni(s)": [2.0], "C2–Ni(s)": [1.98, 2.26, 2.28], "H3–Ni(s)": [1.52], "O4–Ni(s)": [2.01]}, "own_bonds_Å": {"O1–C2": 1.27, "C2–O4": 1.27}, "bader_charge_e": -0.78, "bader_charges_e": {"O1": -1.06, "C2": 1.38, "H3": -0.05, "O4": -1.06}, "work_function_eV": {"clean": 5.33, "with_it": 5.71}, "d_band_centre_of_the_bonded_atoms_when_clean_eV": -1.46, "moment_of_the_cell_μB": {"clean": 41.45, "with_it": 41.25}, "largest_move_of_a_slab_atom_Å": 0.11, "wavenumbers_cm-1": "696i 64 157 179 252 278 569 638 652 1098 1437 1764", "structure_Å": "O1 0.00 0.00 2.00; C2 0.95 -0.77 1.65; H3 2.30 0.02 1.55; O4 1.15 -1.98 2.01; Ni(s) -0.56 -0.12 0.08; Ni(s) 0.74 -2.38 0.08; Ni(s) 1.97 -0.17 0.07"}}, "run_times": ["a search for a fragment's poses with the learned potential PET-MAD (68 atoms): 560 s on 16 vCPUs (Intel Xeon).", "a search for a step's saddles with the learned potential PET-MAD (68 atoms): 1,358 s on 16 vCPUs (Intel Xeon).", "rev-vdW-DF2 search for a saddle and its ends in our DFT code, with the learned potential PET-MAD choosing the steps, 2 runs (68 atoms): 710 to 1,797 s each on 16 vCPUs (AMD EPYC, Intel Xeon).", "rev-vdW-DF2 relaxation of a slab in our DFT code (64 atoms): 78 s on 16 vCPUs (AMD EPYC).", "rev-vdW-DF2 single point on a slab in our DFT code, with a search for lower electronic states, 3 runs (64 to 68 atoms): 145 to 198 s each on 16 vCPUs (AMD EPYC, Intel Xeon).", "r²SCAN+rVV10 single point on a slab in our DFT code, with a search for lower electronic states, 2 runs (64 to 68 atoms): 550 to 697 s each on 16 vCPUs (AMD EPYC, Intel Xeon).", "optB88-vdW single point on a slab in our DFT code, with a search for lower electronic states, 2 runs (64 to 68 atoms): 158 to 283 s each on 16 vCPUs (AMD EPYC).", "RPBE single point on a slab in our DFT code, with a search for lower electronic states, 2 runs (64 to 68 atoms): 316 to 469 s each on 16 vCPUs (Intel Xeon).", "searches for saddles and their ends with a learned potential, and not DFT (68 atoms): 28 s on one shared H100.", "rev-vdW-DF2 force constants of an adsorbate by finite differences in our DFT code (68 atoms): 980 s on 16 vCPUs (Intel Xeon)."]}